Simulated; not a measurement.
{"formula": "CaCu2P2", "space_group": "I4/mmm", "property": "surface energy and work function", "of": {"face": "(1 0 3)", "termination": "Cu, with P at 0.27 Å beneath it as cut"}, "method": {"name": "r²SCAN on a slab", "program": "dft", "known_error": "In our r²SCAN tests, work functions were 0.2 eV too low on average and up to 0.7 (37 faces of 16 crystals), and five elements' mean surface energies within 21% of measurement; compounds' are untested."}, "notes": ["The surface stress is rough: in our test on one face of a metal, it went from 0.8 to 1.9 N/m with the mesh and the thickness.", "The cut breaks 13.0 Ca–P (3.05 Å), 6.5 Cu–Cu (2.83 Å), 6.5 Cu–P (2.37 Å) and 3.2 P–P (2.30 Å) bonds per nm², for the two new faces together.", "The slab is bare and stoichiometric. A learned potential (PET-OMat) chose its cut and starting positions, from which r²SCAN relaxed it. A reconstruction may have been missed, and no other thickness was tried."], "structure": {"cell": {"a": 4.002, "c": 9.691}, "sites": [["Ca", "2a", 0, 0, 0], ["Cu", "4d", 0, 0.5, 0.25], ["P", "4e", 0, 0, 0.3812]], "relaxed_in": "r²SCAN", "starting_structure": "a calculated one from the Materials Project", "slab": {"atoms": 30, "thickness_A": 15.1, "surface_cell": {"a": 4.0, "b": 7.97, "gamma": 104.5}}}, "values": {"surface_energy_J_per_m2": 0.43, "work_function_eV": 3.85, "tensile_surface_stress_averaged_over_directions_N_per_m": 2.1, "outer_atoms_move_out_from_slab_middle_A": {"Cu": -0.42}}, "ground_state": {"method": "r²SCAN", "program": "dft", "energy_above_hull_meV_per_atom": 20, "magnetic_order": "none"}, "run_times": {"this_property": ["The learned potential PET-OMat, first guess at the structure, which DFT may not use (5 atoms): 9 s on 4 vCPUs (AMD EPYC).", "The learned potential PET-OMat, screening and relaxations of candidate slabs, 3 runs (at most 112 atoms): from 38 s (1 face) to 2.4 min (13 faces) on 16 vCPUs (AMD EPYC), summing to 3.8 min.", "r²SCAN relaxation in a fixed cell, 4 runs (cell with vacuum): from 26 s (20 atoms, 81 k-points, 5 steps) to 1.9 min (40 atoms, 35 k-points, 10 steps) on 16 vCPUs (AMD EPYC), summing to 3.5 min.", "r²SCAN single point, 6 runs: from 21 s (10 atoms, 1,372 k-points) to 66 s (40 atoms, 70 k-points, cell with vacuum) on 16 vCPUs (AMD EPYC), summing to 4.2 min.", "r²SCAN single point, 2 runs (5 atoms): 56 s (2,548 k-points) and 57 s (3,528 k-points) on 4 vCPUs (AMD EPYC).", "Together these used 3.2 vCPU-hours.", "These runs were for 4 cuts of its faces together."]}}